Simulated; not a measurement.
{"formula": "Nb2O5", "space_group": "C2/m", "property": "point defect", "of": {"defect": "interstitial O"}, "method": {"name": "DD-RSH-CAM supercell at one k-point, with the atoms relaxed from where r²SCAN left them after a search in PBEsol, and corrected for its size, with r²SCAN's changes of energy in a larger supercell of 140 atoms", "program": "VASP 6.6.1, with our DFT code for the band gap and the permittivities, and pydefect 0.10.1 for the correction", "known_error": "This sort of defect wasn't checked systematically, but donors' levels deeper than 0.1 eV were 0.4 eV from measured ones on average, and anion vacancies' 0.2 eV; those tests had no larger supercell and no relaxation in the hybrid."}, "notes": ["Charges from +4 to −2 were calculated, in a supercell of 63 atoms whose images lie 9.5 Å apart. There, at one mean-value k-point, away from Γ, VASP relaxed 28 defect structures with PBEsol, and then, with r²SCAN, the best at each charge that the defect held. A relaxation stops, often at its first step in the second functional, once it is predicted to gain under 4 meV more in the first or 8 meV in the second, and that gain is counted. One that runs out of steps may have up to 50 meV left. The size correction (after Kumagai and Oba) uses a static permittivity of 12 to 27 by axis.", "Each charge's spin was chosen in PBEsol, at a k-point that splits degenerate levels, so a higher one may be the true one. Only its likeliest places were calculated, so a lower one may have been missed. Only the nearest neighbours are listed, so longer bonds may be left out.", "The remaining notes are on the crystal's structure and ground state.", "The gap in r²SCAN is typically 20 to 30% too narrow, by our tests."], "caution": "Some of these results are doubtful; see the notes after them.", "structure": {"cell": {"a": 12.895, "b": 3.824, "c": 3.983, "beta": 90.7}, "sites": [["Nb", "4i", 0.1463, 0, 0.0664], ["O", "2a", 0, 0, 0], ["O", "4i", 0.1487, 0, 0.512], ["O", "4i", 0.3152, 0, 0.996]], "relaxed_in": "r²SCAN", "starting_structure": "a calculated one from the Materials Project"}, "values": {"host_band_gap_eV": 5.03, "stable_charges": [4, 3, 0, -2], "further_charges_may_be_stable": true, "transition_levels": [{"charges": "+4/+3", "above_valence_band_eV": 0.51, "below_conduction_band_eV": 4.52}, {"charges": "+3/0", "above_valence_band_eV": 1.91, "below_conduction_band_eV": 3.12}, {"charges": "0/-2", "above_valence_band_eV": 3.08, "below_conduction_band_eV": 1.95}]}, "ground_state": {"method": "r²SCAN", "program": "our DFT code", "energy_above_hull_meV_per_atom": 8, "magnetic_order": "none"}, "notes_on_the_results": {"notes": ["VASP then relaxed the perfect cell and seven of the defect's structures in DD-RSH-CAM, on the same lattice. The perfect cell's atoms moved by up to 0.05 Å, which gained 0.28 eV, and the defect's structures were given the same moves beforehand. The valence-band top is the perfect cell's highest level, moved by r²SCAN's step from its k-point to the true top. The gap of 5.03 eV is DD-RSH-CAM's by our DFT code on r²SCAN's structure, plus the 0.16 eV by which relaxing widened it at the cell's k-point. DD-RSH-CAM's share of exact exchange falls from 100% at short range to 21% at long range, which is the inverse of the crystal's electronic permittivity, and is half way between at 0.4 Å. Where a band edge is made of d levels whose shell isn't full, DD-RSH-CAM's gap can be far too wide: by 1 to 3 eV in the monoxides from MnO to NiO (Liu et al., 2020, J. Phys.: Condens. Matter 32, 015502). In our tests it is 0.7 eV too wide in TiO₂, whose shell is empty, and in LiCoO₂, whose cobalt has no moment, it is 6.5 eV where HSE06 gives 4.2.", "With r²SCAN, VASP also relaxed the states that are stable or nearly so in a larger supercell, of 140 atoms whose images lie 12.9 Å apart, and corrected them likewise. That changed their energies by −0.20 eV at +3, −0.08 eV at +2, +0.17 eV at +1, −0.01 eV at 0, +0.12 eV at −1 and +0.28 eV at −2. DD-RSH-CAM wasn't run in that cell, and its energies at those charges are given the same changes. A still larger cell might move a level by up to as much again, either way.", "As the Fermi level rises through the gap, the defect's charge goes from +4 to +3, then 0, then −2. (+4/+3) lies 0.51 eV above the valence-band top and 4.52 eV below the conduction-band bottom. (+3/0) lies 1.91 eV above the valence-band top and 3.12 eV below the conduction-band bottom. It takes more than one electron at once (negative U), and there the charge +2 lies 0.03 eV higher and +1 lies 0.21 eV higher. (0/−2) lies 3.08 eV above the valence-band top and 1.95 eV below the conduction-band bottom. It takes more than one electron at once (negative U), and there the charge −1 lies 0.25 eV higher.", "Counting from the valence-band top, the study from r²SCAN's energies, in HSE06's gap of 3.7 eV, has (+3/+2) at 0.82 eV; (+2/0) at 1.10 eV; (0/−2) at 1.84 eV. That puts (+3/+2) 2.91 eV, (+2/0) 2.63 eV and (0/−2) 1.88 eV below HSE06's conduction-band bottom.", "At a charge of −2, it has 2 Nb at 1.95 Å and 1 O at 2.35 Å, and one O atom has moved 1.2 Å away from it. At a charge of 0, it has 1 O at 1.45 Å, and one O atom has moved 0.7 Å away from it. At a charge of +3, with one unpaired electron and 60% of the atoms' spin on one O, it has 2 O at 1.32 Å. At a charge of +4, it has 3 O at 1.38 to 1.42 Å.", "At a charge of +2 it can rearrange, but the best such structure that was found misses being stable by 0.03 eV where it comes nearest: it has 2 O at 1.41 Å, and 2 O atoms have moved 0.8 Å towards it.", "The defect's own relaxation in DD-RSH-CAM gained 1.52 eV at +4, 0.49 eV at +3, 0.24 eV at +2, 0.21 eV at +1, 0.15 eV at 0, 0.09 eV at −1 and 0.07 eV at −2.", "The following capture's numbers are only for information, and aren't settled, since one of its two states isn't counted as stable. At a charge of −1 the defect can capture an electron from the conduction-band bottom, which frees 2.21 eV. The atoms then move, by 3.2 amu^½ Å in mass-weighted distance, and give 2.19 eV to phonons, so the emission peaks at 0.02 eV. Of that relaxation, 0.42 eV is the correction for the cell's size, mostly for the ions' polarisation beyond it. The motion and its forces are only those within the cell. By the forces that set off that motion, the phonons' mean energy is 66 meV, and so the Huang–Rhys factor is 33. That makes the band 0.89 eV wide at half its height in the cold, and 0.97 eV at 300 K. The two states' parabolas cross 0.00 eV up, which is the classical barrier to capture without light. Any error in DD-RSH-CAM's gap passes into these energies. This capture is at the level (−1/−2), 2.82 eV above the valence-band top and 2.21 eV below the conduction-band bottom. That isn't among the levels above, since the state at a charge of −1 misses being stable by 0.25 eV where it comes nearest. In that state, with one unpaired electron and 87% of the atoms' spin on two O, it has 1 O at 2.00 Å and 2 Nb at 2.02 Å, and one O atom has moved 1.0 Å away from it.", "The larger supercell lowers the level (+4/+3) by 0.20 eV, or 4% of the gap. That move may be false, since the charge +4 wasn't run there and got no change.", "The remaining notes are on the crystal's structure and ground state.", "The crystal lies 8 meV per atom above another structure of this formula, a measured one (COD 1528678) in space group C2/c."]}, "run_times": {"this_property": ["Our DFT code, r²SCAN DFPT permittivity and Born charges with their ground state (7 atoms, 100 k-points, further k-points of its own for the field's response): 14 s on 16 vCPUs (AMD EPYC).", "Our DFT code, RPA@r²SCAN dielectric matrix at one q-point with its ground state (7 atoms, 6 k-points, 881 empty bands, 150 eV screening cutoff): 12 s on 4 vCPUs (AMD EPYC).", "Our DFT code, DD-RSH-CAM single point (7 atoms, 100 k-points): 22 s on 16 vCPUs (AMD EPYC).", "Our DFT code, DD-RSH-CAM's screened stand-in single point with band energies (7 atoms, 100 k-points, bands at 3 k-points): 26 s on 16 vCPUs (AMD EPYC).", "Our DFT code, r²SCAN single point (7 atoms, 100 k-points): 2 s on 4 vCPUs (AMD EPYC 9R45).", "Our DFT code, HSE06 single point with band energies (7 atoms, 100 k-points, bands at 3 k-points): 19 s on 16 vCPUs (AMD EPYC).", "Our DFT code, r²SCAN single point with band energies (7 atoms, 192 k-points, bands at 4 k-points): 5 s on 4 vCPUs (Intel Xeon Platinum 8488C).", "Our DFT code, r²SCAN DFPT Γ-point phonons, permittivity and Born charges with their ground state (7 atoms, 100 k-points, further k-points of its own for the field's response): 43 s on 4 vCPUs (Intel Xeon 6975P-C).", "pydefect, finite-size charge corrections, 47 runs: 2 to 4 s each on 4 vCPUs, summing to 2.1 min.", "Its runs, timed or not, include those on the perfect crystal, and the semilocal search for the defect's structures."]}}